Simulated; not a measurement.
{"formula": "Rh8InSb2", "space_group": "Immm", "property": "orbital make-up of the electronic states", "method": {"name": "r²SCAN, with Löwdin's projections of the states", "program": "our DFT code", "known_error": "In our tests on 61 crystals, our DFT code and VASP agreed within 0.05 eV on a centre and 1 point on a share nine times in ten, but another choice of orbitals often changes a share by 10 to 60% of itself, and typically moves a centre by 0.1 eV, or by 0.3 for an early metal's d and 0.7 for a metal's p."}, "notes": ["Our DFT code projects the states on free atoms' orbitals, made orthogonal by Löwdin's method, and our own script averages over energy, so counts and shares are approximate.", "A shell's centre is the mean energy of the middle 80% of its filled states, over all its element's atoms, and its marks are the means around their 10% and 90% points. Its count includes its share of the bonds, so a formally empty shell has one too.", "Energies are from the Fermi level, and states are counted down to −12 eV, or −17 for In 5s, In 5p, Sb 5s and Sb 5p. A shell may have gaps between its marks, so its centre is a mean and needn't be a level. Weight in a distant band can pull a mark far out, and the centre too.", "Densities of states are of both spins, and are converged to about 5%, except beside narrow peaks and in dips. Those at the Fermi level are averaged over about 0.1 eV, so beside a steep edge they take in its tail.", "The rest of the states lies in shells that aren't named, such as most elements' outer s, or in no orbital, as between the atoms. Most metals' empty p shells aren't projected on, so their neighbours' counts and shares take in part of that weight.", "These states are calculated without spin–orbit coupling, which would split In 5p and Sb 5p."], "values": {"filled_shells": {"Rh 4d": {"electrons_per_atom": 8.3, "centre_eV": -2.42, "lower_mark_eV": -4.8, "upper_mark_eV": -0.6}, "In 5s": {"electrons_per_atom": 1.1, "centre_eV": -6.62, "lower_mark_eV": -7.7, "upper_mark_eV": -1.8}, "In 5p": {"electrons_per_atom": 2.1, "centre_eV": -3.6, "lower_mark_eV": -5.8, "upper_mark_eV": -1.4}, "Sb 5s": {"electrons_per_atom": 1.5, "centre_eV": -10.52, "lower_mark_eV": -11.3, "upper_mark_eV": -4.8}, "Sb 5p": {"electrons_per_atom": 3.1, "centre_eV": -4.61, "lower_mark_eV": -6.1, "upper_mark_eV": -1.4}}, "states_at_the_fermi_level_per_eV_per_atom": 0.73, "mean_states_per_eV_per_atom_in_ranges_from_the_fermi_level": {"−1.5 to 0 eV": 1.52, "−0.3 to 0 eV": 0.75, "0 to 0.3 eV": 0.81, "0 to 1.5 eV": 0.53}, "shares_at_the_fermi_level_percent": {"Rh 4d": 86, "Sb 5p": 6, "In 5p": 1, "In 5s": 1, "Sb 5s": 1, "the rest": 5}, "states_at_the_fermi_level_per_eV_per_atom_of_its_element": {"Rh 4d": 0.86, "In 5s": 0.08, "In 5p": 0.12, "Sb 5s": 0.03, "Sb 5p": 0.26}}, "structure": {"cell": {"a": 4.04, "b": 7.247, "c": 12.052}, "sites": [["Rh", "4g", 0, 0.2643, 0], ["Rh", "4i", 0, 0, 0.1598], ["Rh", "8l", 0, 0.2457, 0.3307], ["In", "2b", 0, 0.5, 0.5], ["Sb", "4j", 0.5, 0, 0.3319]], "relaxed_in": "r²SCAN", "starting_structure": "a calculated one from the Alexandria database"}, "ground_state": {"method": "r²SCAN", "program": "our DFT code", "energy_above_hull_meV_per_atom": 82, "magnetic_order": "none"}, "notes_on_the_results": {"notes": ["Within 1.5 eV of the Fermi level the density of states, per eV and atom and averaged over about 0.1 eV, is highest (1.99) at −1.35 eV. Within 1.5 eV of the Fermi level it is lowest (0.29) at +1.15 eV."]}, "run_times": {"this_property": ["Our DFT code, r²SCAN single point with density of states (11 atoms, 9×9×9 k-mesh, 17×17×17 k-mesh for the density of states): 41 s on 16 vCPUs (AMD EPYC)."]}}